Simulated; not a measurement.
{"formula": "Pr3Fe5O12", "space_group": "Ia-3d", "property": "magnetic ordering temperature, exchange couplings and magnons", "method": {"name": "r²SCAN linear response, with a classical Monte Carlo", "program": "Our DFT code and UppASD 6.0.2", "known_error": "On insulators it came within a fifth of the measured ordering temperature for 10 of 16 in our first test, but within a quarter for only 3 of 11 in a second, where it gave 0.5 to 5 times the measured one."}, "notes": ["The spins are turned slightly, with all the electrons free to relax, and the energy is mapped on E = −Σ J e·e over pairs of unit vectors, so a positive J favours parallel spins.", "In a ferrimagnet the Curie–Weiss temperature describes only the susceptibility far above the transition, and says little about the transition itself.", "The magnons are from linear spin-wave theory without anisotropy.", "In our runs on cells with fewer spins, where it is known, the moment that turns with each is usually 4 to 30% larger than a spin's size as it's given here, and more for the heavier d metals. So the magnons' bandwidth, and any speed, are probably too high by as much.", "The response is on a k-mesh of 27 points, with 812 empty bands and a smearing of 0.05 eV.", "The response leaves out the U with which the crystal was relaxed.", "The Curie–Weiss temperature is much rougher than an ordering temperature, and can have the wrong sign where couplings compete.", "The spins' sizes are as our DFT code shares out the whole cell's spin among its atoms, which gives them much of what they induce around them.", "A coupling's neighbours are the number of such pairs that an atom of its first site has, on average.", "With the same couplings, quantum spins S would have mean-field and Curie–Weiss temperatures (S + 1)/S times as large as these classical ones.", "For Cr, Mn, Fe and Ni, r²SCAN's couplings are about 1.1 to 1.7 times too strong (judging by Alaei et al., arXiv:2504.15764). Classical spins order too low, which partly hides that in the temperature.", "An element's sites are numbered as they come in the structure.", "The remaining notes are on the crystal's structure and ground state.", "Pr is calculated as trivalent, with its 4f electrons held in the core, so their moment and levels are left out. Its PAW file is pslibrary's, regenerated with an added f projector that was set by agreement with VASP.", "Pr's filled 4f level can really lie above the anions' bands, and narrow the gap greatly.", "In our tests on oxides, the gap in r²SCAN with a U missed measured ones by 0.5 eV on average, and was about as often too wide as too narrow.", "r²SCAN+U can choose the wrong magnetic order, or give one to a crystal that really has none."], "values": {"curie_temperature_without_4f_moments_K": 594, "mean_field_temperature_without_4f_moments_K": 936, "curie_weiss_temperature_without_4f_moments_K": -1030, "model_keeps_the_order": true, "magnon_bandwidth_meV": 145, "spin_wave_stiffness_meV_Å2": 898, "exchange_stiffness_pJ_per_m": 7.0, "mean_spins_as_shares_of_the_whole_spin_μB": {"Fe1": 4.3, "Fe2": 4.42}, "chief_couplings": [{"pair": "Fe1–Fe2", "distance_Å": 3.55, "neighbours": 6, "spins": "opposed", "J_meV": -52.2}, {"pair": "Fe2–Fe2", "distance_Å": 3.89, "neighbours": 4, "spins": "parallel", "J_meV": -1.5}, {"pair": "Fe2–Fe2", "distance_Å": 5.94, "neighbours": 8, "spins": "parallel", "J_meV": -2.8}]}, "structure": {"cell": {"a": 12.702}, "sites": [["Pr", "24c", 0.125, 0, 0.25], ["Fe", "16a", 0, 0, 0], ["Fe", "24d", 0.375, 0, 0.25], ["O", "96h", 0.0302, 0.0524, 0.6487]], "relaxed_in": "r²SCAN+U (U = 2.5 eV on Fe)", "starting_structure": "a measured one from the Crystallography Open Database"}, "ground_state": {"method": "r²SCAN+U", "program": "our DFT code", "energy_above_hull_meV_per_atom": 9, "magnetic_order_without_4f_moments": "ferrimagnetic"}, "notes_on_the_results": {"notes": ["In this calculation it is an insulator. The 4f spins of Pr are left out, since those electrons are held in the core. So these results are for the other spins alone. In the real crystal the 4f spins couple to those, which can change the order, its temperature and its magnons, most where the other spins' own couplings are weak.", "All of one atom's couplings add up to: Fe1 +308, Fe2 +186 meV. In such a sum each counts as positive where it favours this order. The model fades them out between 7 and 14 Å, and each sum is of the faded ones, though the chief couplings are given whole. In the model, parallel spins lie 251 meV per spin above this order, with the structure held.", "In the model this order is stable against every small turn, so no spiral, canting or other order lies lower."]}, "run_times": {"this_property": ["Our DFT code, r²SCAN single point (80 atoms, 3×3×3 k-mesh, spin-polarised, light settings): 11 s on 16 vCPUs (AMD EPYC).", "Our DFT code, r²SCAN single point with exchange couplings (80 atoms, 3×3×3 k-mesh, spin-polarised): 72 min on 32 vCPUs (Intel Xeon).", "UppASD, classical Heisenberg Monte Carlo temperature scan with the model's ground state and spin waves (20 spins and 2,272 couplings per cell, supercells of some thousands of spins): 14 s on 16 vCPUs (AMD EPYC).", "Together these used 38 vCPU-hours."]}}